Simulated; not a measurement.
{"formula": "Pb2HgNpO8", "space_group": "Cmmm", "property": "effective masses", "method": {"name": "r²SCAN without spin–orbit coupling or phonons, as the bare bands' conductivity masses, averaged over each edge's carriers at 300 K", "program": "The DFT code and BoltzTraP2 26.3.1"}, "notes": ["A carrier's mass is the harmonic mean over directions.", "The distance to the next band is the least at one k-point, among the states within 0.1 eV of the edge.", "The moments are held in their order, which a real crystal may have lost at 300 K. Another order, even of nearly the same energy, can halve or double a heavy mass.", "In reality an actinide's 5f bands are much changed by spin–orbit coupling and by correlation, which are left out, so the figures for any edge that is made of them are only a rough guide.", "The remaining notes are on the crystal's structure and ground state.", "A partly filled 5f shell has several states in r²SCAN, and a calculation can end in one that is up to 0.1 eV per atom above the lowest, with another gap and another ranking of the magnetic orders.", "The ground state's moments on neptunium are the spins alone, without the orbital moments that spin–orbit coupling brings. The real moments on neptunium, and their order, may be quite different, or they may vanish.", "r²SCAN puts the filled 5f levels of neptunium too high and the empty ones too low, so the real gap may be much wider than r²SCAN's, as it was by 1.5 to 2 eV in our tests of three dioxides.", "With spin–orbit coupling a gap in r²SCAN is usually too narrow, so it needn't be nearer the real one than the gap without.", "r²SCAN can choose the wrong magnetic order, or give one to a crystal that really has none."], "caution": "Some of these results are doubtful; see the notes after them.", "structure": {"cell": {"a": 7.173, "b": 7.235, "c": 6.738}, "sites": [["Pb", "4k", 0, 0, 0.2489], ["Hg", "2b", 0.5, 0, 0], ["Np", "2c", 0.5, 0, 0.5], ["O", "4g", 0.1901, 0, 0], ["O", "4h", 0.1944, 0, 0.5], ["O", "8n", 0, 0.3043, 0.2882]], "relaxed_in": "r²SCAN", "starting_structure": "a calculated one from the Alexandria database"}, "values": {"electron_mass_mₑ": 1.5, "electron_masses_by_direction_mₑ": {"along c": 0.72, "along b": 2.5, "along a": 4.3}, "electron_density_of_states_mass_mₑ": 2.7, "effective_density_of_conduction_states_at_300_K_per_cm3": 1.1e+20, "distance_to_the_next_conduction_band_of_its_spin_eV": 0.08, "hole_mass_mₑ": 14, "hole_masses_by_direction_mₑ": {"along a": 7.4, "along c": 17, "along b": 37}, "hole_density_of_states_mass_mₑ": 11, "effective_density_of_valence_states_at_300_K_per_cm3": 8.9e+20, "distance_to_the_next_valence_band_of_its_spin_eV": 0.0}, "ground_state": {"method": "r²SCAN", "program": "dft", "energy_above_hull_meV_per_atom": 73, "magnetic_order": "antiferromagnetic", "kind_of_order_is_decided_in_this_method": false}, "notes_on_the_results": {"notes": ["The gap of these bands, 0.90 eV, is well under HSE06's, 1.63, so their edges may be other states than the real ones, or have other shapes.", "The magnetic cell is twice as large as the crystal's primitive cell. That folds the bands, so the next band can be the same one, brought from another wavevector.", "The remaining notes are on the crystal's structure and ground state.", "The magnetic order is undecided, since the lowest states are too close to rank with confidence.", "The gap depends on the order: in r²SCAN and on the same k-points, another state, with a net moment of 1.0 μB per formula unit, has a gap that is 0.06 eV narrower."], "on_the_method": {"known_error": "We have no test on magnets or on bands as narrow as its holes', whose masses depend strongly on the functional, and whose real carriers often hop as small polarons."}}, "run_times": {"this_property": ["r²SCAN single point with band energies, 7 runs (24 atoms, 108 k-points, spin-polarised): from 59 s (bands at 2 k-points) to 4.7 min (bands at 320 k-points) on 16 vCPUs (Intel Xeon), summing to 22 min.", "BoltzTraP2, band interpolation and Boltzmann transport (24 atoms, 14 bands, 674 irreducible k-points): 21 s on 4 vCPUs (Intel Xeon).", "Together these used 5.8 vCPU-hours."]}}